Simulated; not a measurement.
{"formula": "Zn2SnSiN4", "space_group": "Pmn2_1", "property": "spontaneous polarisation and its reversal", "method": {"name": "r²SCAN, by the Berry phase along a path from a relaxed non-polar structure, at 0 K", "program": "The DFT code, with our own scripts for that structure, the path, the branch and the barrier", "known_error": "No measurement tests this route's polarisation, but those of 22 ferroelectric phases were typically 28% from the measured ones in our tests."}, "notes": ["The polarisation by this route is the change from the reference, a non-polar structure halfway to the reversed crystal, on the one branch that the Berry phase follows over 7 points of a path from there to the crystal, which are interpolated and not relaxed. It is the charge that this route carries, and one that moves other atoms, or turns whole molecules, can give another size or the opposite sign.", "The reference was relaxed with its symmetry held, and is given with its own axes, origin and order of sites.", "The shifts of the crystal's sites run from the reference to the crystal, and are measured from the mean of the N atoms.", "The reference is the top of the path. Another route could be easier.", "The ideal field comes from the path's steepest slope of the energy against the polarisation, with the whole crystal turning over at once. Real crystals switch at far lower fields, by moving the walls between domains, if they don't break down first.", "Of six far references that were found, DFT was given only the two that a learned potential, PET-OMat, chose after relaxing each itself. No value here is the potential's.", "The values leave out spin–orbit coupling.", "The remaining notes are on the crystal's structure and ground state.", "The gap in r²SCAN is typically 20 to 30% too narrow, by our tests."], "caution": "Some of these results are doubtful; see the notes after them.", "structure": {"cell": {"a": 6.348, "b": 5.623, "c": 5.256}, "sites": [["Zn", "4b", 0.2486, 0.1654, 0], ["Sn", "2a", 0, 0.347, 0.5001], ["Si", "2a", 0, 0.6733, 0.0013], ["N", "2a", 0, 0.3771, 0.8934], ["N", "2a", 0, 0.6765, 0.3331], ["N", "4b", 0.2246, 0.8224, 0.8881]], "relaxed_in": "r²SCAN", "starting_structure": "a calculated one from the Alexandria database"}, "values": {"spontaneous_polarisation_μC_per_cm2": null, "switching_barrier_upper_bound_meV_per_atom": 308, "polar_well_depth_upper_bound_meV_per_atom": null, "ideal_switching_field_upper_bound_MV_per_cm": 52.8, "polarisation_by_this_route_μC_per_cm2": 133, "its_components_along_the_axes_μC_per_cm2": {"c": 133}, "quanta_between_branches_μC_per_cm2": {"c": 44.9}, "shifts_along_the_polarisation_Å": {"Zn": 0.65, "Sn": 0.65, "Si": 0.66, "N1": 0.09, "N2": -0.22, "N3": 0.07}, "reference_band_gap_eV": 0.96, "reference_energy_above_the_crystal_meV_per_atom": 308, "reference_structure": {"space_group": "Pmmn", "origin_choice": 2, "cell": {"a": 4.756, "b": 6.611, "c": 5.884}, "sites": [["Zn", "4e", 0.25, 0.5056, 0.1615], ["Sn", "2a", 0.25, 0.25, 0.6572], ["Si", "2b", 0.25, 0.75, 0.6741], ["N", "2a", 0.25, 0.25, 0.3202], ["N", "2b", 0.25, 0.75, 0.3771], ["N", "4e", 0.25, 0.5246, 0.8241]]}}, "ground_state": {"method": "r²SCAN", "program": "dft", "energy_above_hull_meV_per_atom": 21, "magnetic_order": "none"}, "notes_on_the_results": {"notes": ["The polarisation is given as this route's and not as the crystal's, since the route breaks covalent bonds of N and Si, and so doesn't show that a field could reverse the crystal.", "The path has a gap at every point that was calculated.", "The reference lies so high that it says little of how firmly the crystal is polar, and no depth is given for the polar well.", "The search went on to far references, which take a large shear, or a shift of over 1.2 Å for some atom or 0.56 Å as a root mean square. Their paths' values are printed only for comparison, since a real crystal may well not switch by so long a route.", "A far one, in space group Pmna, lies 516 meV per atom above the crystal. Its unrelaxed path's barrier is 516 meV per atom, and it carries 46.7 μC/cm².", "A far one, in space group P2_1/c, lies 538 meV per atom above the crystal. Its unrelaxed path's barrier is 655 meV per atom, and it carries 136 μC/cm²."]}, "run_times": {"this_property": ["r²SCAN relaxation, 3 runs (16 atoms, 48 k-points): from 14 s (4 steps) to 19 s (10 steps) on 4 vCPUs (AMD EPYC), summing to 48 s.", "r²SCAN relaxation, 3 runs (16 atoms): from 6 s (96 k-points, 4 steps) to 14 s (48 k-points, 16 steps) on 16 vCPUs (AMD EPYC), summing to 26 s.", "r²SCAN single point, 2 runs (16 atoms): 13 s (200 k-points) and 16 s (192 k-points) on 4 vCPUs (AMD EPYC).", "r²SCAN single point (16 atoms, 216 k-points): 9 s on 16 vCPUs (AMD EPYC).", "r²SCAN single point with band energies, 3 runs (16 atoms): from 9 s (48 k-points, bands at 87 k-points) to 12 s (128 k-points, bands at 142 k-points) on 16 vCPUs (AMD EPYC), summing to 32 s.", "r²SCAN single point with band energies, 4 runs (16 atoms): from 7 s (48 k-points, bands at 7 k-points) to 11 s (128 k-points, bands at 4 k-points) on 4 vCPUs (AMD EPYC), summing to 36 s.", "r²SCAN single point with Berry-phase polarisation, 18 runs (16 atoms): from 57 s (294 k-points) to 97 s (336 k-points) on 4 vCPUs (AMD EPYC), summing to 22 min.", "r²SCAN single point with Berry-phase polarisation, 10 runs (16 atoms, 294 k-points): 27 to 48 s each on 16 vCPUs (AMD EPYC), summing to 6.5 min.", "The learned potential PET-OMat, screening of polarisation-switching paths (16 atoms, 6 paths): 29 s on 4 vCPUs (AMD EPYC).", "Together these used 3.7 vCPU-hours."]}}